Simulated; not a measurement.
{"formula": "Gd2Ni2In", "space_group": "Cmmm", "property": "altermagnetism and spin splitting", "method": {"name": "r²SCAN", "program": "dft", "known_error": "Its classing of a given order agreed with a second analysis for all 137 antiferromagnets in our tests, so it is as sure as the calculated order and structure."}, "notes": ["The remaining notes are on the crystal's structure and ground state.", "r²SCAN can choose the wrong magnetic order in a metal."], "caution": "The crystal's structure or ground state is in some doubt; see the notes after the results.", "structure": {"cell": {"a": 3.902, "b": 14.232, "c": 3.727}, "sites": [["Gd", "4i", 0, 0.1375, 0], ["Ni", "4j", 0, 0.3004, 0.5], ["In", "2c", 0.5, 0, 0.5]], "relaxed_in": "r²SCAN", "starting_structure": "a calculated one from the Materials Project"}, "values": {"is_altermagnet": false, "largest_spin_moment_within_a_sphere_μB": 7.09}, "ground_state": {"method": "r²SCAN", "program": "dft", "energy_above_hull_meV_per_atom": 0, "magnetic_order": "antiferromagnetic"}, "notes_on_the_results": {"notes": ["In the calculated order, spins are opposed in all of the Gd–Gd pairs at 3.73 Å and in all at 3.75 Å. The real crystal's pattern can be another.", "It isn't an altermagnet, since a translation takes one spin's atoms to the other's, which makes the two spins' bands the same at every k-point. None of the orders that were searched is one.", "The remaining notes are on the crystal's structure and ground state.", "Learned potentials relaxed some other structures of this formula and put them higher, and DFT didn't calculate them, so one may still be lower."]}}